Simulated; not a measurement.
{"formula": "MnIn2CrO6", "space_group": "P1", "property": "band gap", "method": {"name": "HSE06, without phonons or spin–orbit coupling", "program": "dft", "known_error": "In our tests on 44 magnetic insulators of 3d metals, HSE06 missed the measured gap, mostly an edge of absorption, by 0.7 eV on average, and was usually too wide."}, "notes": ["Whether the gap is direct is judged in the zone of the magnetic cell, which is twice as large as the crystal's primitive cell and folds its bands.", "Excitations within a partly filled d shell can absorb light far below this gap.", "HSE06 with spin–orbit coupling isn't set up here for magnets.", "Spin–orbit coupling, which is left out, may change this gap.", "The remaining notes are on the crystal's structure and ground state.", "r²SCAN+U can choose the wrong magnetic order, or give one to a crystal that really has none."], "structure": {"cell": {"a": 5.188, "b": 5.301, "c": 5.442, "alpha": 62.46, "beta": 89.96, "gamma": 61.66}, "sites": [["Mn", "1a", 0, 0, 0], ["In", "1a", 0.2142, 0.5642, 0.6415], ["In", "1a", 0.721, 0.5556, 0.1481], ["Cr", "1a", 0.5043, 0.9905, 0.5088], ["O", "1a", 0.1333, 0.0825, 0.2853], ["O", "1a", 0.28, 0.0823, 0.7935], ["O", "1a", 0.3966, 0.4561, 0.3122], ["O", "1a", 0.6198, 0.5124, 0.7822], ["O", "1a", 0.7875, 0.8368, 0.2892], ["O", "1a", 0.881, 0.8354, 0.7958]], "relaxed_in": "r²SCAN+U (U = 1.7 eV on Mn and 1 eV on Cr)", "starting_structure": "a calculated one from the Alexandria database"}, "values": {"band_gap_eV": 2.57, "gap_type": "indirect", "least_direct_gap_eV": 2.78, "band_gap_with_spin_orbit_eV": null, "sizes_of_the_largest_moments_within_atomic_spheres_μB": {"Mn": 3.37, "Cr": 2.43}}, "ground_state": {"method": "r²SCAN+U", "program": "dft", "energy_above_hull_meV_per_atom": 63, "band_gap_eV": 1.15, "magnetic_order": "antiferromagnetic"}, "run_times": {"this_property": ["HSE06 single point with band energies (20 atoms, 32 k-points, bands at 2 k-points, spin-polarised): 86 s on 16 vCPUs (AMD EPYC)."]}}